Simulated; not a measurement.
{"formula": "AsSeI", "space_group": "P2_1/c", "property": "the gap and the moments in a hybrid functional", "method": {"name": "a hybrid functional, starting from the crystal as relaxed in r²SCAN+rVV10", "program": "dft", "settings": {"hybrid": "B3LYP"}, "run_in": "B3LYP", "as_run": ["The DFT code calculated the crystal as relaxed in r²SCAN+rVV10, with no atom moved, in B3LYP, which has 20% exact exchange at every range, with parameters fitted to molecules."], "in_general": "Bands and any moments are made self-consistent in the hybrid from the ground state's magnetic order, with atoms held and without spin–orbit coupling. The less a crystal screens, the more exact exchange it needs. In our tests against 125 nonmagnetic solids' measured gaps, HSE06 was mostly nearer where PBE0 gave under 5 eV, which averaged 0.5 too wide. PBE0 was nearer above. Beyond 6.5 eV both fell short. The DFT code gives the levels and the moments, and our own scripts find the band edges among them.", "caveats": ["Spin–orbit coupling, which is left out, may narrow this gap. In our tests on 207 iodides, pooled over methods from PBE and r²SCAN to hybrids and G₀W₀, it took 0.2 eV off the gap in the median, and up to 0.5."]}, "notes": ["The DFT code calculated the crystal as relaxed in r²SCAN+rVV10, with no atom moved, in B3LYP, which has 20% exact exchange at every range, with parameters fitted to molecules."], "values": {"band_gap_by_B3LYP_in_eV": 2.46}, "structure": {"cell": {"a": 8.903, "b": 4.097, "c": 13.001, "beta": 130.51}, "sites": [["As", "4e", 0.2207, 0.1269, 0.3616], ["Se", "4e", 0.0882, 0.5458, 0.1853], ["I", "4e", 0.3587, -0.0036, 0.0808]], "relaxed_in": "r²SCAN+rVV10", "starting_structure": "a measured one from the Crystallography Open Database"}, "notes_on_the_results": {"notes": ["Band gap (B3LYP): 2.46 eV, indirect, from Γ to the zone-boundary point k = (0.5, 0, 0). The least direct gap is 2.52 eV, at the zone-boundary point k = (0.5, 0, 0). Spin–orbit coupling, which is left out, may narrow this gap. In our tests on 207 iodides, pooled over methods from PBE and r²SCAN to hybrids and G₀W₀, it took 0.2 eV off the gap in the median, and up to 0.5. r²SCAN+rVV10's own gap is 1.58 eV, and its least direct gap is 1.64 eV. Here k is in the reciprocal axes of the conventional cell."]}, "run_times": {"this_calculation": ["B3LYP single point with band energies (12 atoms, 30 k-points, bands at 3 k-points): 2.8 min on 16 vCPUs (Intel Xeon)."]}}